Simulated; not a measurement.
{"formula": "AgBSe2", "space_group": "I-42d", "property": "point defect", "of": {"defect": "interstitial Ag"}, "method": {"name": "r²SCAN supercell at one k-point, searched from several starting structures in PBEsol, corrected for its size, and set against HSE06's band edges", "program": "VASP 6.6.1, with our DFT code for the band edges and the permittivity, and pydefect 0.10.1 for the correction"}, "notes": ["Charges from +3 to −1 were calculated, in a supercell of 48 atoms whose images lie 10.2 Å apart. There, at one mean-value k-point, away from Γ, VASP relaxed nine defect structures with PBEsol, and then, with r²SCAN, the best at each charge that the defect held. A relaxation stops, often at its first step in the second functional, once it is predicted to gain under 4 meV more in the first or 8 meV in the second, and that gain is counted. One that runs out of steps may have up to 50 meV left. The size correction (after Kumagai and Oba) uses a static permittivity of 9.3 to 10.8 by axis.", "Only its likeliest places were calculated, so a lower one may have been missed. Only the nearest neighbours are listed, so longer bonds may be left out.", "The remaining notes are on the crystal's structure and ground state.", "r²SCAN puts Cu's and Ag's filled d levels too high, so such a compound's gap is typically 0.6 to 1.1 eV too narrow, and can close."], "caution": "Some of these results are doubtful; see the notes after them.", "values": {"stable_charges": null, "transition_levels": null, "formation_energy_with_fermi_level_at_valence_band_top_eV": null, "formation_energy_with_fermi_level_in_mid_gap_eV": null}, "structure": {"cell": {"a": 5.79, "c": 9.119}, "sites": [["Ag", "4a", 0, 0, 0], ["B", "4b", 0, 0, 0.5], ["Se", "8d", 0.3302, 0.25, 0.125]], "relaxed_in": "r²SCAN", "starting_structure": "a calculated one from the Alexandria database"}, "ground_state": {"method": "r²SCAN", "program": "our DFT code", "energy_above_hull_meV_per_atom": 54, "magnetic_order": "none"}, "notes_on_the_results": {"notes": ["The band edges are HSE06's, by our DFT code, 2.6 eV apart. Aligned by the mean electrostatic potential, HSE06's valence-band top lies 0.35 eV below r²SCAN's, and its conduction-band bottom 0.13 eV above r²SCAN's, whose gap is 2.13 eV with the supercell's settings. Unless it is said below, a deep level stays put while those edges move, so its depth changes by that edge's shift.", "The defect's levels aren't settled, since at a charge of 0 and −1 the whole cell rearranged. Started from the same rearrangement, the perfect supercell gains nothing that matters in PBEsol, so the rearrangement is the defect's own, and reaches too far for this cell.", "The study goes on without counting those runs of the defect, so none of the numbers below is settled. That leaves no calculated state at a charge of 0 and −1, though one there may be stable. It may lie far lower, so any formation energy below may be far too high, and any charge beyond those that were calculated is a guess. As the Fermi level rises through the gap, the defect's charge goes from +1 to 0. (+1/0) isn't settled: at a charge of 0, a state that holds its electron may be missing. It isn't known whether the defect can turn negative.", "At a charge of +1, it has 3 Se at 2.48 to 2.60 Å and 2 Ag at 2.68 Å, and one Ag atom has moved 1.3 Å away from it.", "Formation energy, not settled: 2.27 eV with the Fermi level in mid-gap (0.96 eV at the valence-band top and 3.54 eV or less at the conduction-band bottom), under the conditions of growth that favour the defect most, with a chemical potential, counted from the element at 0 K, of −0.15 eV for Ag, in equilibrium with solid BSe from our own calculations, solid BSe₂ from the Materials Project and solid Ag₈BSe₆ (structure by analogy). These energies put the crystal 54 meV per atom above its competing phases of other formulas, so it is taken as level with them, which narrows the chemical potentials' range or fixes them.", "At a charge of 0 and −1 at least one starting structure didn't settle, or rearranged the whole cell, and is left out. Where Ag has a partly filled d or f shell, its levels are less sure, since r²SCAN misplaces such a shell.", "These further numbers aren't settled. States at a charge of 0 and −1 aren't counted, since the whole cell rearranged. If they are counted, then by r²SCAN's own states, at +1, 0 and −1, (+1/0) lies 0.93 eV below the conduction-band bottom, and the uncounted state at a charge of −1 misses being stable by 0.01 eV."], "on_the_method": {"known_error": "This sort of defect wasn't checked systematically, but donors' levels deeper than 0.1 eV were 0.4 eV from measured ones on average, and anion vacancies' 0.6 eV; formation energies were 0.5 eV off for Schottky and Frenkel pairs, nearly all in halides, and a like calculation of neutral oxygen vacancies was 0.8 eV off."}}, "run_times": {"this_property": ["Our DFT code, r²SCAN single point (8 atoms, 75 k-points): 8 s on 4 vCPUs (Intel Xeon Platinum 8488C).", "Our DFT code, HSE06 single point with band energies (8 atoms, 75 k-points, bands at 5 k-points): 72 s on 16 vCPUs (Intel Xeon).", "Our DFT code, r²SCAN single point with band energies (8 atoms, 5×5×5 k-mesh, bands at 4 k-points): 7 s on 4 vCPUs (Intel Xeon).", "Our DFT code, r²SCAN DFPT Γ-point phonons, permittivity and Born charges with their ground state (8 atoms, 5×5×5 k-mesh, further k-points of its own for the field's response): 32 s on 16 vCPUs (AMD EPYC).", "pydefect, finite-size charge corrections, 10 runs: 2 to 3 s each on 4 vCPUs (AMD EPYC), summing to 22 s.", "Its runs, timed or not, include those on the perfect crystal, and any on an element, but not those behind its hull of competing phases."]}}